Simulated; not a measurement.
{"formula": "Mn2VF6", "space_group": "P4_2/mnm", "property": "lattice thermal conductivity", "of": {"temperature_K": 300}, "method": {"name": "the phonons' Boltzmann equation with three-phonon, four-phonon and isotope scattering but none by spins, and wave-like tunnelling between branches, on forces from r²SCAN+U", "program": "The DFT code, phono3py 4.13 and FourPhonon 1.3, with our own scripts for the force constants", "known_error": "In our test of r²SCAN near 300 K on 44 crystals that are bonded in three dimensions, it lay typically 13% above single crystals' measured values and 50% above polycrystals', and one in ten was off by a factor of 2. None of those was a metal or a magnet, or held hydrogen."}, "notes": ["The crystal is taken as perfectly ordered, and any mixing of its elements on one kind of site, as in a solid solution, would usually lower the conductivity, and greatly if their masses differ widely.", "The conductivity is a mean over directions, for the perfect lattice as it is at 0 K, whether or not that survives to this temperature.", "The force constants were fitted to the forces in 66 randomly displaced supercells, with Born charges found by perturbation theory with PBEsol+U, on the crystal as relaxed in that, with a U of 3.9 eV on Mn and 2.4 eV on V.", "The forces are those of the antiferromagnetic state that was calculated, at 0 K. Heat that the spins carry is left out, and so is their scattering of phonons. That scattering would lower the lattice's part, above all where the spins are disordered. In our test at 300 K, MnF₂, MnO and MnTe, and NiO and Fe₂O₃ with a U, came out at 0.7 to 1.4 times their measured conductivities, but Cr₂O₃ at 3.4 times.", "The strongest bonds set the cubic forces' share, which says little of a loosely held atom.", "The carriers' medians are weighted by the heat that each mode carries, and that of the free path needn't be the product of the other two. These medians follow whichever modes still carry the heat, so more scattering can raise them.", "Branches are counted from the lowest at each wavevector.", "The phonons' mesh has 405 wavevectors, and a listed mode's share of the heat is that of all its equivalent wavevectors together. The modes nearest Γ also stand for the longer waves that the mesh misses, so their shares, and those of the lowest frequencies, depend on the mesh. The four-phonon rates are sampled at random, so the lifetime and share of a mode that is scattered mostly that way can be far off.", "Tunnelling between branches is in the conductivity, and is left out of the shares of the heat and of the medians.", "An element's sites are numbered in the order in which the structure lists them.", "The heat capacity and the diffusivity too are the vibrations' alone.", "Wavevectors q are in the reciprocal axes of the conventional cell.", "The remaining notes are on the crystal's structure and ground state.", "In our tests on five chlorides and bromides, the gap in r²SCAN with a U was up to 1.5 eV too narrow. We have tested no fluoride, whose gap may be several eV too narrow.", "r²SCAN+U can choose the wrong magnetic order, or give one to a crystal that really has none."], "structure": {"cell": {"a": 4.859, "c": 9.896}, "sites": [["Mn", "4e", 0, 0, 0.3339], ["V", "2a", 0, 0, 0], ["F", "4f", 0.3031, 0.3031, 0], ["F", "8j", 0.3069, 0.3069, 0.3354]], "relaxed_in": "r²SCAN+U (U = 1.7 eV on Mn and 1 eV on V)", "starting_structure": "a calculated one from the Alexandria database"}, "values": {"conductivity_W_per_m_K": 7.0, "conductivity_by_axis_W_per_m_K": {"a": 6.2, "b": 6.2, "c": 8.7}, "isotopically_pure_conductivity_W_per_m_K": 7.0, "conductivity_in_100_nm_grains_W_per_m_K": 5.5, "conductivity_by_axis_within_one_100_nm_grain_W_per_m_K": {"a": 4.8, "b": 4.8, "c": 6.7}, "frequency_below_which_heat_is_carried_in_100_nm_grains_cm-1": {"50%": 87, "90%": 194}, "percent_of_heat_by_the_lowest_three_branches_in_100_nm_grains": 45, "lattice_thermal_diffusivity_mm2_per_s": 2.5, "isochoric_heat_capacity_MJ_per_m3_K": 2.77, "heat_carriers": {"median_free_path_nm": 17, "median_speed_km_per_s": 2.8, "median_lifetime_ps": 5.6, "percent_of_heat_capacity_that_carries_half_the_heat": 2.1}, "frequency_below_which_heat_is_carried_cm-1": {"50%": 75, "90%": 184}, "percent_of_heat_by_frequency_cm-1": {"0 to 25": 6, "25 to 50": 24, "50 to 75": 19, "75 to 100": 18, "100 to 125": 8, "125 to 150": 7, "150 to 175": 5, "175 to 200": 5, "200 to 225": 2, "over 225": 5}, "percent_of_heat_by_branch": {"1": 25, "2": 17, "3": 13, "4": 5, "5": 5, "6": 3, "7 to 54": 33}, "modes_that_carry_the_most_heat": [{"branch": 1, "at": "q = (1/9, 0, 1/5)", "equivalent_wavevectors": 8, "frequency_cm-1": 28, "speed_km_per_s": 2.7, "lifetime_ps": 50, "percent_of_heat": 3.3}, {"branch": 3, "at": "q = (0, 0, 1/5)", "equivalent_wavevectors": 2, "frequency_cm-1": 45, "speed_km_per_s": 6.7, "lifetime_ps": 32, "percent_of_heat": 3.2}, {"branch": 3, "at": "q = (1/9, 0, 0)", "equivalent_wavevectors": 4, "frequency_cm-1": 40, "speed_km_per_s": 5.1, "lifetime_ps": 18, "percent_of_heat": 2.5}, {"branch": 1, "at": "q = (1/9, 0, 0)", "equivalent_wavevectors": 4, "frequency_cm-1": 21, "speed_km_per_s": 2.7, "lifetime_ps": 55, "percent_of_heat": 2.2}, {"branch": 2, "at": "q = (1/9, 0, 1/5)", "equivalent_wavevectors": 8, "frequency_cm-1": 37, "speed_km_per_s": 3.8, "lifetime_ps": 16, "percent_of_heat": 2.0}, {"branch": 1, "at": "q = (2/9, 1/9, 1/5)", "equivalent_wavevectors": 16, "frequency_cm-1": 42, "speed_km_per_s": 3.4, "lifetime_ps": 13, "percent_of_heat": 2.0}, {"branch": 1, "at": "q = (2/9, 1/9, 0)", "equivalent_wavevectors": 8, "frequency_cm-1": 43, "speed_km_per_s": 5.2, "lifetime_ps": 10, "percent_of_heat": 1.9}, {"branch": 2, "at": "q = (1/9, 0, 0)", "equivalent_wavevectors": 4, "frequency_cm-1": 33, "speed_km_per_s": 4.3, "lifetime_ps": 20, "percent_of_heat": 1.9}], "heat_capacity_weighted_anharmonic_linewidth_percent_of_frequency": 2.6, "cubic_forces_at_classical_thermal_displacements_percent_of_harmonic": 23, "four_phonon_percent_of_heat_carrying_phonons_scattering": 15, "tunnelling_percent_of_conductivity": 9}, "ground_state": {"method": "r²SCAN+U", "program": "dft", "energy_above_hull_meV_per_atom": 2, "magnetic_order": "antiferromagnetic"}, "notes_on_the_results": {"notes": ["The conductivity would be 18% higher without four-phonon scattering, and unchanged in the relaxation-time approximation.", "Our own correction for the longest sound waves, which phono3py's mesh samples poorly, gives 9% of the conductivity.", "The grains' walls are taken to scatter every phonon. The conductivity in grains includes 0.61 W/(m K) of tunnelling, which was calculated again with the walls' scattering added to the modes' widths. The values by axis within one grain include tunnelling.", "Tunnelling isn't calculated again for the mean values without four-phonon scattering and with one isotope of each element, but is held at 0.61 W/(m K).", "By the fitted force constants, the lowest optical mode at Γ is 51 cm⁻¹, moving the atoms mostly perpendicular to c, with 100% of its kinetic energy on F (67% on F2 and 33% on F1); and the lowest mode of the waves that double the cell, at Z, is 45 cm⁻¹, moving the atoms mostly perpendicular to c, with 46% of its kinetic energy on Mn, 37% on F (24% on F2 and 13% on F1) and 17% on V. A mode can be low because its atoms are heavy, so these shares needn't show which atom is held most loosely.", "A separate calculation of its harmonic spectrum, by frozen waves, found no imaginary mode at its own wavevectors."]}, "run_times": {"this_property": ["Drawing of randomly displaced supercells: 2 s on 4 vCPUs (AMD EPYC).", "r²SCAN+U single point, 70 runs (spin-polarised): from 14 s (54 atoms, 2×2×2 k-mesh) to 52 s (90 atoms, 2×2×2 k-mesh) on 16 vCPUs, summing to 32 min.", "PBEsol+U single point, 2 runs (18 atoms, spin-polarised): 16 s (75 k-points) and 35 s (192 k-points) on 4 vCPUs (AMD EPYC).", "PBEsol+U relaxation (18 atoms, 75 k-points, spin-polarised, 4 steps): 12 s on 16 vCPUs (AMD EPYC).", "PBEsol+U single point with band energies, 2 runs (18 atoms, 192 k-points, spin-polarised): 10 s (bands at 5 k-points) and 11 s (bands at 66 k-points) on 16 vCPUs (AMD EPYC).", "PBEsol+U DFPT permittivity and Born charges with their ground state (18 atoms, 64 k-points, further k-points of its own for the field's response, spin-polarised): 47 s on 16 vCPUs (AMD EPYC).", "phono3py and FourPhonon, phonon Boltzmann transport with three-phonon scattering and randomly sampled four-phonon processes, after a fit of force constants to given forces (18 atoms, 405 three-phonon q-points): 2.7 min on 16 vCPUs (AMD EPYC).", "Together these used 9.7 vCPU-hours."]}}